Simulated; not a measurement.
{"formula": "K3SmAs2S8", "space_group": "C2/c", "property": "the band gap in LAK, TASK, mTASK or HLE17, semilocal stand-ins for a hybrid", "method": {"name": "a meta-GGA made for gaps, starting from the crystal as relaxed in r²SCAN+rVV10", "program": "VASP 6.6.1", "settings": {"functional": "LAK"}, "run_in": "LAK", "in_general": "Each meta-GGA is self-consistent on the ground state's structure and magnetic order, without spin–orbit coupling. Against measured gaps, our mean signed errors for s–p semiconductors and for insulators over 4.5 eV were: TASK +0.1 and −0.5 eV, mTASK +0.4 and +0.5, LAK −0.2 and −2.4, HLE17 −0.3 and −1.7, and r²SCAN −0.6 and −2.5. All were low for oxides with empty d shells, and TASK averaged −0.7 in oxides and fluorides. VASP gives the levels, and our own scripts find the band edges. Any check in GPAW calls Libxc through a wrapper of our own for LAK and HLE17, and makes some of its PAW files afresh.", "caveats": ["Our PAW files hold the 4f electrons of Sm in the core, as those of a trivalent ion, so its 4f moments and levels are left out unless a method treats that shell by name."]}, "structure": {"cell": {"a": 10.365, "b": 18.595, "c": 8.753, "beta": 116.46}, "sites": [["K", "4a", 0, 0, 0], ["K", "4e", 0, 0.2362, 0.25], ["K", "4e", 0, 0.4957, 0.25], ["Sm", "4e", 0, 0.7435, 0.25], ["As", "8f", 0.219, 0.3785, 0.1047], ["S", "8f", 0.0118, 0.3576, 0.5161], ["S", "8f", 0.1833, 0.1755, 0.6488], ["S", "8f", 0.2005, 0.1714, 0.0618], ["S", "8f", 0.2456, 0.0085, 0.872]], "relaxed_in": "r²SCAN+rVV10", "starting_structure": "a measured one from the Crystallography Open Database"}, "values": {"band_gap_in_LAK_in_eV": 2.23, "excess_of_the_least_direct_gap_over_the_band_gap_in_LAK_in_eV": 0.14}, "notes_on_the_results": {"notes": ["Band gap in LAK, by VASP, on the structure that r²SCAN+rVV10 gave: 2.23 eV, indirect, from the zone-boundary point k = (0, 1, 0) to Γ. The least direct gap is 2.37 eV, at the zone-boundary point k = (0, 1, 0). Here k is in the reciprocal axes of the conventional cell.", "Band gap in r²SCAN+rVV10 itself, by our DFT code in the ground state: 2.00 eV, indirect, from the zone-boundary point k = (0, 1, 0) to Γ."]}, "run_times": {"this_calculation": ["VASP, LAK ground state and band-edge search (28 atoms, 16 k-points): 26 min on 16 vCPUs (Intel Xeon)."]}}